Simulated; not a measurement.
{"series": "desorption of a radical, as the reaction changes (crystal: InAs; face: (110); cover of the other sites: none; other atom's group: nothing; at a surface In atom)", "what_changes": "the reaction", "about": "These values are gathered from the members' own records, and the series may have further members that aren't given here. A pair of members is compared in the methods that have both. The methods disagree on it if two put it in opposite orders, each by more than any stated margin, and it's otherwise too close to tell if one is within that margin. Signs are counted likewise. A percentage is null where the mean size is within the margin. Agreement between methods doesn't show that they're right.", "quantities": [{"quantity": "the desorption energy, in eV", "methods_and_checks": ["Plane-wave PAW DFT on slabs in the DFT code, with no zero-point terms. A learned potential proposed the structures, r²SCAN+rVV10 converged them, and any other method is a single point on those. Too few measurements were found to check this sort of step. Against the measured barrier to methyl's desorption from GaAs(001), whose face and coverage needn't be ours, r²SCAN+rVV10 was 0.37 eV too low (19% of its size). On the same structures the error was 0.26 eV (13%) in HSE06-D3(BJ), 0.36 eV (18%) in rev-vdW-DF2, 0.74 eV (38%) in RPBE. RPBE has no dispersion term, so can put a state that dispersion binds, as it does a large adsorbed molecule, far too high. The methods' agreement is therefore also counted without it."], "members": [{"member": "CH₃* → CH₃(g)", "r²SCAN+rVV10": 1.03, "HSE06-D3(BJ)": 1.13, "rev-vdW-DF2": 1.13, "RPBE": 0.78}, {"member": "Cl* → Cl(g)", "note": "The program warned of one of its states in HSE06-D3(BJ).", "r²SCAN+rVV10": 2.53, "HSE06-D3(BJ)": 2.29, "rev-vdW-DF2": 2.61, "RPBE": 2.22}, {"member": "C₂H₅* → C₂H₅(g)", "r²SCAN+rVV10": 0.84, "HSE06-D3(BJ)": 0.94, "rev-vdW-DF2": 0.93, "RPBE": 0.49}, {"member": "H* → H(g)", "r²SCAN+rVV10": 1.39, "HSE06-D3(BJ)": 1.28, "rev-vdW-DF2": 1.44, "RPBE": 1.22}], "agreement": {"margin": 0.03, "all methods but RPBE": {"on_each_member's_sign": {"agree": 4, "disagree": 0}, "on_each_pair's_order": {"agree": 6, "disagree": 0}}, "all methods": {"on_each_member's_sign": {"agree": 4, "disagree": 0}, "on_each_pair's_order": {"agree": 6, "disagree": 0}}, "HSE06-D3(BJ) against r²SCAN+rVV10": {"on_each_member's_sign": {"agree": 4, "disagree": 0}, "on_each_pair's_order": {"agree": 6, "disagree": 0}, "mean_difference": -0.0375, "mean_absolute_difference_as_percent_of_the_mean_size": 9.5, "mean_absolute_difference_in_changes_between_members_as_percent_of_their_mean_size": 22.7}, "rev-vdW-DF2 against r²SCAN+rVV10": {"on_each_member's_sign": {"agree": 4, "disagree": 0}, "on_each_pair's_order": {"agree": 6, "disagree": 0}, "mean_difference": 0.08, "mean_absolute_difference_as_percent_of_the_mean_size": 5.5, "mean_absolute_difference_in_changes_between_members_as_percent_of_their_mean_size": 2.9}, "RPBE against r²SCAN+rVV10": {"on_each_member's_sign": {"agree": 4, "disagree": 0}, "on_each_pair's_order": {"agree": 6, "disagree": 0}, "mean_difference": -0.27, "mean_absolute_difference_as_percent_of_the_mean_size": 18.7, "mean_absolute_difference_in_changes_between_members_as_percent_of_their_mean_size": 11.0}}}]}